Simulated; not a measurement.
{"series": "Capture at the levels of Pd_Zr in monoclinic ZrO₂", "what_changes": "the charge", "about": "These values are gathered from the members' own records, and the series may have further members that aren't given here. A pair of members is compared in the methods that have both. The methods disagree on it if two put it in opposite orders, each by more than any stated margin, and it's otherwise too close to tell if one is within that margin. Signs are counted likewise. A percentage is null where the mean size is within the margin. Agreement between methods doesn't show that they're right.", "quantities": [{"quantity": "the level above the valence band, in eV", "methods_and_checks": ["DFT, in supercells of 120 to 224 sites, with the screened hybrid HSE06, r²SCAN with 1/ε∞ of exact exchange (DD-r²SCAN), the middle-range hybrid HISS and plain r²SCAN. Each has its own band edges and its own curves, along the line between the two charges' minima. A small v is a vacancy. HSE06's levels passed their lab check, missing 55 measured ones, mostly in Si, Ge and GaN, by 0.13 eV on average (10% of the gap), while HISS's and r²SCAN's failed it. HSE06's differences within a host missed by 0.14 eV, nearly their own mean size, its only three in oxides were about 0.4 eV too shallow, and no gate oxide or silicon nitride was checked."], "members": [{"member": "(+1/0)", "note": "Its own record has further notes.", "HSE06": 0.65, "DD-r²SCAN": 1.06, "HISS": 1.18, "r²SCAN": 0.02}, {"member": "(0/-1)", "HSE06": 2.27, "DD-r²SCAN": 2.53, "HISS": 2.59, "r²SCAN": 1.78}, {"member": "(-2/-3)", "HSE06": 4.2, "DD-r²SCAN": 4.48, "HISS": 4.77, "r²SCAN": 3.5}, {"member": "(-3/-4)", "note": "Its own record has further notes. In Pd_Zr(-4), Pd has left its site.", "HSE06": 4.57, "DD-r²SCAN": 5.11, "HISS": 5.56, "r²SCAN": 3.69}], "agreement": {"margin": 0.03, "all methods": {"on_each_member's_sign": {"disagree": 0}, "on_each_pair's_order": {"agree": 6, "disagree": 0}}, "DD-r²SCAN against HSE06": {"on_each_member's_sign": {"disagree": 0}, "on_each_pair's_order": {"agree": 6, "disagree": 0}, "mean_difference": 0.373, "mean_absolute_difference_as_percent_of_the_mean_size": 12.7, "mean_absolute_difference_in_changes_between_members_as_percent_of_their_mean_size": 7.1}, "HISS against HSE06": {"on_each_member's_sign": {"disagree": 0}, "on_each_pair's_order": {"agree": 6, "disagree": 0}, "mean_difference": 0.602, "mean_absolute_difference_as_percent_of_the_mean_size": 20.6, "mean_absolute_difference_in_changes_between_members_as_percent_of_their_mean_size": 15.0}, "r²SCAN against HSE06": {"on_each_member's_sign": {"disagree": 0}, "on_each_pair's_order": {"agree": 6, "disagree": 0}, "mean_difference": -0.675, "mean_absolute_difference_as_percent_of_the_mean_size": 23.1, "mean_absolute_difference_in_changes_between_members_as_percent_of_their_mean_size": 9.1}}}, {"quantity": "the mean of the two charges' relaxation energies, in eV", "methods_and_checks": ["DFT, in supercells of 120 to 224 sites, with the screened hybrid HSE06, r²SCAN with 1/ε∞ of exact exchange (DD-r²SCAN), the middle-range hybrid HISS and plain r²SCAN. Each has its own band edges and its own curves, along the line between the two charges' minima. A small v is a vacancy. These missed their lab check: 20 in HSE06, mostly in GaN, were too large by 0.17 eV on average (53% of their mean), as an offset and not a factor, though changes within a host were good to 28%."], "members": [{"member": "(+1/0)", "note": "Its own record has further notes. HSE06's and r²SCAN's rest on an extended curve.", "HSE06": 1.01, "DD-r²SCAN": 1.07, "HISS": 1.17}, {"member": "(0/-1)", "HSE06": 1.22, "DD-r²SCAN": 1.25, "HISS": 1.36, "r²SCAN": 1.05}, {"member": "(-2/-3)", "HSE06": 1.28, "DD-r²SCAN": 1.33, "r²SCAN": 1.07}, {"member": "(-3/-4)", "note": "Its own record has further notes. In Pd_Zr(-4), Pd has left its site.", "HSE06": 1.77, "DD-r²SCAN": 1.85, "HISS": 1.96, "r²SCAN": 1.57}]}, {"quantity": "the classical barrier to capturing an electron, in eV, where the level is in the gap and the curves give one under 2.5", "methods_and_checks": ["DFT, in supercells of 120 to 224 sites, with the screened hybrid HSE06, r²SCAN with 1/ε∞ of exact exchange (DD-r²SCAN), the middle-range hybrid HISS and plain r²SCAN. Each has its own band edges and its own curves, along the line between the two charges' minima. A small v is a vacancy. These missed their lab check: half of 16 in HSE06 were 0.12 to 2.3 eV where the measured activation energy is under 0.09, so a high one doesn't show that the real capture is slow."], "members": [{"member": "(+1/0)", "note": "Its own record has further notes. HSE06's is over 2.5."}, {"member": "(0/-1)", "note": "HSE06's, DD-r²SCAN's, HISS's and r²SCAN's rest on an extended curve."}, {"member": "(-2/-3)", "note": "DD-r²SCAN's rests on an extended curve.", "HSE06": 0.01, "DD-r²SCAN": 0.01, "HISS": 0.0, "r²SCAN": 0.04}, {"member": "(-3/-4)", "note": "Its own record has further notes. In Pd_Zr(-4), Pd has left its site."}]}, {"quantity": "the classical barrier to capturing a hole, in eV, where the level is in the gap and the curves give one under 2.5", "methods_and_checks": ["DFT, in supercells of 120 to 224 sites, with the screened hybrid HSE06, r²SCAN with 1/ε∞ of exact exchange (DD-r²SCAN), the middle-range hybrid HISS and plain r²SCAN. Each has its own band edges and its own curves, along the line between the two charges' minima. A small v is a vacancy. These missed their lab check: half of 16 in HSE06 were 0.12 to 2.3 eV where the measured activation energy is under 0.09, so a high one doesn't show that the real capture is slow."], "members": [{"member": "(+1/0)", "note": "Its own record has further notes. HSE06's and r²SCAN's rest on an extended curve.", "HSE06": 0.03, "DD-r²SCAN": 0.0, "HISS": 0.0}, {"member": "(0/-1)"}, {"member": "(-2/-3)", "note": "HISS's rests on an extended curve."}, {"member": "(-3/-4)", "note": "Its own record has further notes. In Pd_Zr(-4), Pd has left its site. HSE06's rests on an extended curve."}]}]}